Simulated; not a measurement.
{"formula": "Na2FeIO6", "space_group": "P2_1/c", "property": "Bader charges", "method": {"name": "r²SCAN, with Bader's analysis of the density", "program": "our DFT code", "known_error": "In our tests on over 100 crystals, our DFT code's and VASP's mean charges of an element differed by 0.01 e in the median, and by about 0.3 e at most, in perchlorates, where our DFT code's match a calculation with all the electrons."}, "notes": ["A Bader charge is not an oxidation state: in a salt it's usually smaller, and in an alloy it also counts how the atoms share the space.", "Our own script averages the atoms' charges, and gives any maximum of the density on a bond between two like atoms of a non-metal or metalloid to those atoms.", "The values leave out spin–orbit coupling.", "The remaining notes are on the crystal's structure and ground state.", "r²SCAN can choose the wrong magnetic order, or give one to a crystal that really has none."], "caution": "The crystal's structure or ground state is in some doubt; see the notes after the results.", "values": {"mean_charges_e": {"Na": 0.89, "Fe": 1.94, "I": 3.66, "O": -1.23}, "mean_basin_volumes_Å3": {"Na": 7.6, "Fe": 7.5, "I": 8.3, "O": 13.0}}, "structure": {"cell": {"a": 5.341, "b": 5.39, "c": 9.271, "beta": 125.14}, "sites": [["Na", "4e", 0.2428, 0.035, 0.7497], ["Fe", "2a", 0, 0, 0], ["I", "2d", 0.5, 0, 0.5], ["O", "4e", 0.1786, 0.2021, 0.4612], ["O", "4e", 0.2624, 0.7173, 0.4607], ["O", "4e", 0.3336, 0.016, 0.2578]], "relaxed_in": "r²SCAN", "starting_structure": "a calculated one from the Alexandria database"}, "ground_state": {"method": "r²SCAN", "program": "our DFT code", "energy_above_hull_meV_per_atom": 12, "magnetic_order": "antiferromagnetic"}, "notes_on_the_results": {"notes": ["The remaining notes are on the crystal's structure and ground state.", "Without a U, the gap in r²SCAN of a compound with moments on an open d shell can be several times too narrow."]}, "run_times": {"this_property": ["Our DFT code, r²SCAN single point with Bader charges (20 atoms, 200 k-points, spin-polarised): 24 s on 16 vCPUs (AMD EPYC)."]}}